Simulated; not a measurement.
{"formula": "Mg14ZnCoO16", "space_group": "Pmmm", "property": "infrared spectrum", "method": {"name": "r²SCAN+U (U = 2.3 eV on Co), from the harmonic vibrations at Γ and the Born charges, with those charges from Berry phases, and with the electronic permittivity in HSE06", "program": "dft", "known_error": "In our tests of r²SCAN on 200 measured infrared and Raman lines of 41 crystals, half of the frequencies were within 1.6% and nine in ten within 7%, soft ones worst, but no intensity was compared with a measurement; none of those tests was on a magnet."}, "notes": ["In our tests HSE06's electronic permittivity was 5% below the measured one in MnO, and 7 to 25% below PBEsol+U's in four oxides.", "By symmetry, the optical modes are 12Ag + 6B1g + 6B2g + 12B3g, seen in Raman spectra alone; 19B1u + 19B2u + 17B3u, seen in infrared spectra alone; and 2Au, seen in neither.", "Only a few kinds of bond are examined in naming a mode's motion, so it may also stretch others.", "The magnetic order has less symmetry than the atoms, and the modes are averaged over its domains, so any splitting that it causes is left out.", "The lines are at their harmonic, transverse frequencies. Stability away from Γ wasn't calculated. Intensities are areas, averaged over directions and for a mole of the formula as it's written. A relative one has the largest as 100, and is null where symmetry forbids the line. Brackets give the direction of the field that is absorbed. Only the main shares of the kinetic energy are given.", "The remaining notes are on the crystal's structure and ground state.", "In our tests on oxides, the gap in r²SCAN with a U missed measured ones by 0.5 eV on average, and was about as often too wide as too narrow.", "r²SCAN+U can choose the wrong magnetic order, or give one to a crystal that really has none."], "caution": "Some of these results are doubtful; see the notes after them.", "values": {"infrared_active_lines": 55, "strongest_line_cm-1": 389, "its_intensity_km_per_mol": 5638, "total_intensity_km_per_mol": 19211, "highest_polar_longitudinal_frequency_cm-1": 708, "lines": [{"frequency_cm-1": 159, "symmetry": "B3u (∥ a)", "relative_intensity": 0, "raman_active": false, "kinetic_energy": "Zn 75%"}, {"frequency_cm-1": 161, "symmetry": "B1u (∥ c)", "relative_intensity": 0, "raman_active": false, "kinetic_energy": "Zn 64%, Co 18%"}, {"frequency_cm-1": 171, "symmetry": "B2u (∥ b)", "relative_intensity": 0, "raman_active": false, "kinetic_energy": "Zn 55%, Mg 22%"}, {"frequency_cm-1": 180, "symmetry": "B3u (∥ a)", "relative_intensity": 0, "raman_active": false, "kinetic_energy": "Co 59%, Mg 23%, O 17%"}, {"frequency_cm-1": 210, "symmetry": "B1u (∥ c)", "relative_intensity": 1, "raman_active": false, "kinetic_energy": "Co 48%, Mg 20%, Zn 19%"}, {"frequency_cm-1": 210, "symmetry": "B2u (∥ b)", "relative_intensity": 0, "raman_active": false, "kinetic_energy": "Co 51%, Zn 24%, Mg 19%"}, {"frequency_cm-1": 214, "symmetry": "B3g", "relative_intensity": null, "raman_active": true, "kinetic_energy": "Mg 72%, O 28%"}, {"frequency_cm-1": 214, "symmetry": "B1g", "relative_intensity": null, "raman_active": true, "kinetic_energy": "Mg 72%, O 28%"}, {"frequency_cm-1": 214, "symmetry": "B2g", "relative_intensity": null, "raman_active": true, "kinetic_energy": "Mg 72%, O 28%"}, {"frequency_cm-1": 215, "symmetry": "B3g", "relative_intensity": null, "raman_active": true, "kinetic_energy": "Mg 72%, O 28%"}, {"frequency_cm-1": 244, "symmetry": "B1u (∥ c)", "relative_intensity": 0, "raman_active": false, "kinetic_energy": "Mg 70%, O 18%"}, {"frequency_cm-1": 253, "symmetry": "B3u (∥ a)", "relative_intensity": 0, "raman_active": false, "kinetic_energy": "Mg 67%, O 23%"}, {"frequency_cm-1": 258, "symmetry": "B2u (∥ b)", "relative_intensity": 0, "raman_active": false, "kinetic_energy": "Mg 67%, O 20%"}, {"frequency_cm-1": 261, "symmetry": "Ag", "relative_intensity": null, "raman_active": true, "kinetic_energy": "Mg 92%"}, {"frequency_cm-1": 263, "symmetry": "B3u (∥ a)", "relative_intensity": 0, "raman_active": false, "kinetic_energy": "Mg 65%, O 18%, Co 17%"}, {"frequency_cm-1": 264, "symmetry": "B3g", "relative_intensity": null, "raman_active": true, "kinetic_energy": "Mg 92%"}, {"frequency_cm-1": 286, "symmetry": "B1u (∥ c)", "relative_intensity": 0, "raman_active": false, "kinetic_energy": "Mg 84%, O 16%"}, {"frequency_cm-1": 286, "symmetry": "B2u (∥ b)", "relative_intensity": 0, "raman_active": false, "kinetic_energy": "Mg 84%, O 16%"}, {"frequency_cm-1": 286, "symmetry": "B3u (∥ a)", "relative_intensity": 0, "raman_active": false, "kinetic_energy": "Mg 84%, O 16%"}, {"frequency_cm-1": 293, "symmetry": "B2u (∥ b)", "relative_intensity": 0, "raman_active": false, "kinetic_energy": "Mg 74%"}, {"frequency_cm-1": 313, "symmetry": "B1u (∥ c)", "relative_intensity": 3, "raman_active": false, "kinetic_energy": "Mg 70%, O 27%"}, {"frequency_cm-1": 316, "symmetry": "B2g", "relative_intensity": null, "raman_active": true, "kinetic_energy": "Mg 88%"}, {"frequency_cm-1": 316, "symmetry": "B1g", "relative_intensity": null, "raman_active": true, "kinetic_energy": "Mg 88%"}, {"frequency_cm-1": 319, "symmetry": "Ag", "relative_intensity": null, "raman_active": true, "kinetic_energy": "Mg 67%, O 33%"}, {"frequency_cm-1": 323, "symmetry": "Ag", "relative_intensity": null, "raman_active": true, "kinetic_energy": "Mg 72%, O 28%"}, {"frequency_cm-1": 324, "symmetry": "Au", "relative_intensity": null, "raman_active": false, "kinetic_energy": "Mg 91%"}, {"frequency_cm-1": 328, "symmetry": "B1u (∥ c)", "relative_intensity": 0, "raman_active": false, "kinetic_energy": "Mg 64%, O 28%"}, {"frequency_cm-1": 332, "symmetry": "B2u (∥ b)", "relative_intensity": 0, "raman_active": false, "kinetic_energy": "Mg 79%, O 21%"}, {"frequency_cm-1": 333, "symmetry": "B1u (∥ c)", "relative_intensity": 1, "raman_active": false, "kinetic_energy": "Mg 83%"}, {"frequency_cm-1": 335, "symmetry": "Ag", "relative_intensity": null, "raman_active": true, "kinetic_energy": "Mg 84%, O 16%"}, {"frequency_cm-1": 339, "symmetry": "Ag", "relative_intensity": null, "raman_active": true, "kinetic_energy": "Mg 98%"}, {"frequency_cm-1": 343, "symmetry": "B3u (∥ a)", "relative_intensity": 4, "raman_active": false, "kinetic_energy": "Mg 79%"}, {"frequency_cm-1": 344, "symmetry": "B2u (∥ b)", "relative_intensity": 4, "raman_active": false, "kinetic_energy": "Mg 81%"}, {"frequency_cm-1": 354, "symmetry": "Ag", "relative_intensity": null, "raman_active": true, "kinetic_energy": "O 69%, Mg 31%"}, {"frequency_cm-1": 360, "symmetry": "B3u (∥ a)", "relative_intensity": 0, "raman_active": false, "kinetic_energy": "Mg 94%"}, {"frequency_cm-1": 367, "symmetry": "B2u (∥ b)", "relative_intensity": 0, "raman_active": false, "kinetic_energy": "O 88%", "motion": "stretches Mg–O"}, {"frequency_cm-1": 368, "symmetry": "B3g", "relative_intensity": null, "raman_active": true, "kinetic_energy": "O 86%", "motion": "stretches Mg–O"}, {"frequency_cm-1": 373, "symmetry": "B1u (∥ c)", "relative_intensity": 0, "raman_active": false, "kinetic_energy": "O 76%, Mg 23%", "motion": "stretches Mg–O"}, {"frequency_cm-1": 375, "symmetry": "B3g", "relative_intensity": null, "raman_active": true, "kinetic_energy": "Mg 94%"}, {"frequency_cm-1": 375, "symmetry": "B2g", "relative_intensity": null, "raman_active": true, "kinetic_energy": "Mg 99%"}, {"frequency_cm-1": 376, "symmetry": "B3g", "relative_intensity": null, "raman_active": true, "kinetic_energy": "Mg 97%"}, {"frequency_cm-1": 376, "symmetry": "B1g", "relative_intensity": null, "raman_active": true, "kinetic_energy": "Mg 99%"}, {"frequency_cm-1": 388, "symmetry": "B3u (∥ a)", "relative_intensity": 92, "raman_active": false, "kinetic_energy": "O 55%, Mg 45%", "motion": "stretches Mg–O"}, {"frequency_cm-1": 389, "symmetry": "B2u (∥ b)", "relative_intensity": 100, "raman_active": false, "kinetic_energy": "O 56%, Mg 44%", "motion": "stretches Mg–O"}, {"frequency_cm-1": 394, "symmetry": "B1u (∥ c)", "relative_intensity": 94, "raman_active": false, "kinetic_energy": "O 55%, Mg 45%", "motion": "stretches Mg–O"}, {"frequency_cm-1": 396, "symmetry": "B2u (∥ b)", "relative_intensity": 1, "raman_active": false, "kinetic_energy": "Mg 75%, O 22%"}, {"frequency_cm-1": 400, "symmetry": "B1u (∥ c)", "relative_intensity": 9, "raman_active": false, "kinetic_energy": "Mg 65%, O 33%"}, {"frequency_cm-1": 408, "symmetry": "B3g", "relative_intensity": null, "raman_active": true, "kinetic_energy": "Mg 58%, O 42%", "motion": "stretches Mg–O"}, {"frequency_cm-1": 408, "symmetry": "B3u (∥ a)", "relative_intensity": 14, "raman_active": false, "kinetic_energy": "O 65%, Mg 34%", "motion": "stretches Mg–O"}, {"frequency_cm-1": 411, "symmetry": "B2u (∥ b)", "relative_intensity": 6, "raman_active": false, "kinetic_energy": "Mg 53%, O 45%", "motion": "stretches Mg–O"}, {"frequency_cm-1": 413, "symmetry": "Ag", "relative_intensity": null, "raman_active": true, "kinetic_energy": "Mg 77%, O 23%"}, {"frequency_cm-1": 414, "symmetry": "B1u (∥ c)", "relative_intensity": 0, "raman_active": false, "kinetic_energy": "Mg 98%"}, {"frequency_cm-1": 415, "symmetry": "B3u (∥ a)", "relative_intensity": 0, "raman_active": false, "kinetic_energy": "Mg 70%, O 28%", "motion": "stretches Mg–O"}, {"frequency_cm-1": 415, "symmetry": "B3g", "relative_intensity": null, "raman_active": true, "kinetic_energy": "O 72%, Mg 28%", "motion": "stretches Mg–O"}, {"frequency_cm-1": 416, "symmetry": "B2g", "relative_intensity": null, "raman_active": true, "kinetic_energy": "O 72%, Mg 28%", "motion": "stretches Mg–O"}, {"frequency_cm-1": 416, "symmetry": "B1g", "relative_intensity": null, "raman_active": true, "kinetic_energy": "O 71%, Mg 29%", "motion": "stretches Mg–O"}, {"frequency_cm-1": 418, "symmetry": "B3g", "relative_intensity": null, "raman_active": true, "kinetic_energy": "O 59%, Mg 41%", "motion": "stretches Mg–O"}, {"frequency_cm-1": 418, "symmetry": "B2u (∥ b)", "relative_intensity": 0, "raman_active": false, "kinetic_energy": "Mg 69%, O 31%", "motion": "stretches Mg–O"}, {"frequency_cm-1": 419, "symmetry": "B3u (∥ a)", "relative_intensity": 0, "raman_active": false, "kinetic_energy": "O 55%, Mg 44%", "motion": "stretches Mg–O"}, {"frequency_cm-1": 423, "symmetry": "B1u (∥ c)", "relative_intensity": 1, "raman_active": false, "kinetic_energy": "O 62%, Mg 38%", "motion": "stretches Mg–O"}, {"frequency_cm-1": 436, "symmetry": "B1u (∥ c)", "relative_intensity": 0, "raman_active": false, "kinetic_energy": "O 94%", "motion": "stretches Mg–O"}, {"frequency_cm-1": 437, "symmetry": "B2u (∥ b)", "relative_intensity": 0, "raman_active": false, "kinetic_energy": "O 99%", "motion": "stretches Mg–O"}, {"frequency_cm-1": 442, "symmetry": "B3u (∥ a)", "relative_intensity": 0, "raman_active": false, "kinetic_energy": "O 84%, Mg 16%", "motion": "stretches Mg–O"}, {"frequency_cm-1": 442, "symmetry": "B2u (∥ b)", "relative_intensity": 0, "raman_active": false, "kinetic_energy": "O 85%", "motion": "stretches Mg–O"}, {"frequency_cm-1": 443, "symmetry": "B3u (∥ a)", "relative_intensity": 0, "raman_active": false, "kinetic_energy": "O 87%", "motion": "stretches Mg–O"}, {"frequency_cm-1": 443, "symmetry": "B2u (∥ b)", "relative_intensity": 0, "raman_active": false, "kinetic_energy": "O 87%", "motion": "stretches Mg–O"}, {"frequency_cm-1": 443, "symmetry": "B1u (∥ c)", "relative_intensity": 0, "raman_active": false, "kinetic_energy": "O 89%", "motion": "stretches Mg–O"}, {"frequency_cm-1": 445, "symmetry": "Ag", "relative_intensity": null, "raman_active": true, "kinetic_energy": "O 100%"}, {"frequency_cm-1": 446, "symmetry": "Ag", "relative_intensity": null, "raman_active": true, "kinetic_energy": "O 100%"}, {"frequency_cm-1": 448, "symmetry": "B1u (∥ c)", "relative_intensity": 0, "raman_active": false, "kinetic_energy": "O 84%", "motion": "stretches Mg–O"}, {"frequency_cm-1": 451, "symmetry": "B2g", "relative_intensity": null, "raman_active": true, "kinetic_energy": "O 88%", "motion": "stretches Mg–O"}, {"frequency_cm-1": 452, "symmetry": "B1g", "relative_intensity": null, "raman_active": true, "kinetic_energy": "O 88%", "motion": "stretches Mg–O"}, {"frequency_cm-1": 455, "symmetry": "B3u (∥ a)", "relative_intensity": 0, "raman_active": false, "kinetic_energy": "O 93%"}, {"frequency_cm-1": 458, "symmetry": "Au", "relative_intensity": null, "raman_active": false, "kinetic_energy": "O 91%", "motion": "stretches Mg–O"}, {"frequency_cm-1": 493, "symmetry": "B3u (∥ a)", "relative_intensity": 0, "raman_active": false, "kinetic_energy": "O 98%"}, {"frequency_cm-1": 493, "symmetry": "B2u (∥ b)", "relative_intensity": 0, "raman_active": false, "kinetic_energy": "O 98%", "motion": "stretches Mg–O"}, {"frequency_cm-1": 495, "symmetry": "B3u (∥ a)", "relative_intensity": 0, "raman_active": false, "kinetic_energy": "O 98%", "motion": "stretches Mg–O"}, {"frequency_cm-1": 495, "symmetry": "B1u (∥ c)", "relative_intensity": 0, "raman_active": false, "kinetic_energy": "O 97%", "motion": "stretches Mg–O"}, {"frequency_cm-1": 496, "symmetry": "B3g", "relative_intensity": null, "raman_active": true, "kinetic_energy": "O 99%", "motion": "stretches Mg–O"}, {"frequency_cm-1": 497, "symmetry": "B2g", "relative_intensity": null, "raman_active": true, "kinetic_energy": "O 99%", "motion": "stretches Mg–O"}, {"frequency_cm-1": 497, "symmetry": "B3g", "relative_intensity": null, "raman_active": true, "kinetic_energy": "O 99%", "motion": "stretches Mg–O"}, {"frequency_cm-1": 498, "symmetry": "B1g", "relative_intensity": null, "raman_active": true, "kinetic_energy": "O 99%", "motion": "stretches Mg–O"}, {"frequency_cm-1": 542, "symmetry": "B1u (∥ c)", "relative_intensity": 0, "raman_active": false, "kinetic_energy": "O 98%"}, {"frequency_cm-1": 546, "symmetry": "B2u (∥ b)", "relative_intensity": 0, "raman_active": false, "kinetic_energy": "O 99%"}, {"frequency_cm-1": 547, "symmetry": "B3u (∥ a)", "relative_intensity": 0, "raman_active": false, "kinetic_energy": "O 99%"}, {"frequency_cm-1": 563, "symmetry": "B2u (∥ b)", "relative_intensity": 0, "raman_active": false, "kinetic_energy": "O 84%", "motion": "stretches Mg–O"}, {"frequency_cm-1": 576, "symmetry": "B1u (∥ c)", "relative_intensity": 0, "raman_active": false, "kinetic_energy": "O 79%, Mg 19%"}, {"frequency_cm-1": 585, "symmetry": "B3g", "relative_intensity": null, "raman_active": true, "kinetic_energy": "O 70%, Mg 30%"}, {"frequency_cm-1": 598, "symmetry": "Ag", "relative_intensity": null, "raman_active": true, "kinetic_energy": "O 77%, Mg 23%"}, {"frequency_cm-1": 604, "symmetry": "B1u (∥ c)", "relative_intensity": 0, "raman_active": false, "kinetic_energy": "O 73%, Mg 25%"}, {"frequency_cm-1": 612, "symmetry": "B2u (∥ b)", "relative_intensity": 0, "raman_active": false, "kinetic_energy": "O 70%, Mg 30%"}, {"frequency_cm-1": 626, "symmetry": "Ag", "relative_intensity": null, "raman_active": true, "kinetic_energy": "O 72%, Mg 28%"}, {"frequency_cm-1": 628, "symmetry": "Ag", "relative_intensity": null, "raman_active": true, "kinetic_energy": "O 72%, Mg 28%"}]}, "structure": {"cell": {"a": 4.212, "b": 8.425, "c": 8.428}, "sites": [["Mg", "1a", 0, 0, 0], ["Mg", "1e", 0, 0.5, 0], ["Mg", "2o", 0.5, 0.25, 0], ["Mg", "2p", 0.5, 0.25, 0.5], ["Mg", "2s", 0.5, 0, 0.2502], ["Mg", "2t", 0.5, 0.5, 0.2503], ["Mg", "4u", 0, 0.2501, 0.2502], ["Zn", "1c", 0, 0, 0.5], ["Co", "1g", 0, 0.5, 0.5], ["O", "1b", 0.5, 0, 0], ["O", "1d", 0.5, 0, 0.5], ["O", "1f", 0.5, 0.5, 0], ["O", "1h", 0.5, 0.5, 0.5], ["O", "2m", 0, 0.25, 0], ["O", "2n", 0, 0.2499, 0.5], ["O", "2q", 0, 0, 0.2467], ["O", "2r", 0, 0.5, 0.2467], ["O", "4v", 0.5, 0.25, 0.2508]], "relaxed_in": "r²SCAN+U (U = 2.3 eV on Co)", "starting_structure": "a calculated one from the Materials Project"}, "ground_state": {"method": "r²SCAN+U", "program": "dft", "energy_above_hull_meV_per_atom": 6, "magnetic_order": "antiferromagnetic"}, "notes_on_the_results": {"notes": ["The second strongest line, at 394 cm⁻¹, is 94% as strong as the strongest, so a small error could make them change places.", "The Born charges, as means over directions and each element's atoms, are 2.00 for Mg, 2.30 for Zn, 2.06 for Co and −2.02 for O. A line's dipole needn't follow from the mean Born charges, since their principal values run from −2.58 to −1.71 for O."]}, "run_times": {"this_property": ["r²SCAN+U finite-difference Γ-point phonons with their ground state (64 atoms, 3×3×3 k-mesh, spin-polarised): 2.7 h on 16 vCPUs (Intel Xeon).", "r²SCAN+U single point with Berry-phase polarisation, 97 runs (64 atoms, 3×3×3 k-mesh, spin-polarised): 45 s to 3.8 min each on 16 vCPUs, summing to 3.3 h.", "HSE06 single point (64 atoms, 8 k-points, spin-polarised): 41 min on 16 vCPUs (Intel Xeon).", "HSE06 DFPT permittivity and Born charges with their ground state (64 atoms, 8 k-points, further k-points of its own for the field's response, spin-polarised): 30 min on 32 vCPUs (Intel Xeon).", "Together these used 123 vCPU-hours."]}}